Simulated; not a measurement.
{"formula": "La2Cu4ZnSn", "space_group": "P-3m1", "property": "orbital make-up of the electronic states", "method": {"name": "r²SCAN, with Löwdin's projections of the states", "program": "our DFT code", "known_error": "In our tests on 61 crystals, our DFT code and VASP agreed within 0.05 eV on a centre and 1 point on a share nine times in ten, but another choice of orbitals often changes a share by 10 to 60% of itself, and typically moves a centre by 0.1 eV, or by 0.3 for an early metal's d and 0.7 for a metal's p."}, "notes": ["Our DFT code projects the states on free atoms' orbitals, made orthogonal by Löwdin's method, and our own script averages over energy, so counts and shares are approximate.", "A shell's centre is the mean energy of the middle 80% of its filled states, over all its element's atoms, and its marks are the means around their 10% and 90% points. Its count includes its share of the bonds, so a formally empty shell has one too.", "In our tests against measurement (in arXiv:1505.05245 and arXiv:2007.11150), r²SCAN put the d states of Zn and Cd 1.6 to 3.2 eV too high.", "Energies are from the Fermi level, and states are counted down to −12 eV, or −17 for La 5d, Zn 3d, Sn 5s and Sn 5p. A shell may have gaps between its marks, so its centre is a mean and needn't be a level. Weight in a distant band can pull a mark far out, and the centre too.", "Densities of states are of both spins, and are converged to about 5%, except beside narrow peaks and in dips. Those at the Fermi level are averaged over about 0.1 eV, so beside a steep edge they take in its tail.", "The rest of the states lies in shells that aren't named, such as most elements' outer s, or in no orbital, as between the atoms. Most metals' empty p shells aren't projected on, so their neighbours' counts and shares take in part of that weight.", "The d shell of La is wide enough to take in part of the neighbours' states, so its weight in the filled states and at the Fermi level can be too high.", "The f shell of La is empty in the free atom, so its count is mixed in from other states, and its weight in the filled states and at the Fermi level depends much on the projection.", "These states are calculated without spin–orbit coupling, which would split Sn 5p."], "structure": {"cell": {"a": 4.398, "c": 9.607}, "sites": [["La", "2d", "1/3", "2/3", 0.2459], ["Cu", "2d", "1/3", "2/3", 0.5753], ["Cu", "2d", "1/3", "2/3", 0.9494], ["Zn", "1a", 0, 0, 0], ["Sn", "1b", 0, 0, 0.5]], "relaxed_in": "r²SCAN", "starting_structure": "a calculated one from the Open Quantum Materials Database"}, "values": {"filled_shells": {"La 5d": {"electrons_per_atom": 2.5, "centre_eV": -2.06, "lower_mark_eV": -5.6, "upper_mark_eV": -0.2}, "La 4f": {"electrons_per_atom": 0.2, "centre_eV": -1.82, "lower_mark_eV": -4.2, "upper_mark_eV": -0.1}, "Cu 3d": {"electrons_per_atom": 9.7, "centre_eV": -3.18, "lower_mark_eV": -3.9, "upper_mark_eV": -2.5}, "Zn 3d": {"electrons_per_atom": 10.0, "centre_eV": -7.34, "lower_mark_eV": -7.5, "upper_mark_eV": -7.2}, "Sn 5s": {"electrons_per_atom": 1.4, "centre_eV": -7.97, "lower_mark_eV": -9.1, "upper_mark_eV": -3.1}, "Sn 5p": {"electrons_per_atom": 3.3, "centre_eV": -2.79, "lower_mark_eV": -5.3, "upper_mark_eV": -0.6}}, "states_at_the_fermi_level_per_eV_per_atom": 0.66, "mean_states_per_eV_per_atom_in_ranges_from_the_fermi_level": {"−1.5 to 0 eV": 0.53, "−0.3 to 0 eV": 0.77, "0 to 0.3 eV": 0.48, "0 to 1.5 eV": 0.43}, "shares_at_the_fermi_level_percent": {"La 5d": 53, "Sn 5p": 10, "Cu 3d": 7, "La 4f": 4, "the rest": 26}, "states_at_the_fermi_level_per_eV_per_atom_of_its_element": {"La 5d": 1.4, "La 4f": 0.1, "Cu 3d": 0.094, "Zn 3d": 0.008, "Sn 5s": 0.025, "Sn 5p": 0.54}}, "ground_state": {"method": "r²SCAN", "program": "our DFT code", "energy_above_hull_meV_per_atom": 95, "magnetic_order": "none"}, "notes_on_the_results": {"notes": ["Within 1.5 eV of the Fermi level the density of states, per eV and atom and averaged over about 0.1 eV, is highest (0.90) at +0.55 eV. It stays above half of that from +0.38 to +0.68 eV. Within 1.5 eV of the Fermi level it is lowest (0.12) at +1.10 eV."]}, "run_times": {"this_property": ["Our DFT code, r²SCAN single point with density of states (8 atoms, 324 k-points, 2,023-point k-mesh for the density of states): 21 s on 16 vCPUs (AMD EPYC)."]}}